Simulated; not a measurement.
{"formula": "SbAsSe3", "space_group": "Pnma", "property": "point defect", "of": {"defect": "As vacancy"}, "method": {"name": "HSE06 supercell at one k-point, with the atoms held where r²SCAN+rVV10 left them after a search in PBEsol, and corrected for its size", "program": "VASP 6.6.1, with our DFT code for the band gap and the permittivities, and pydefect 0.10.1 for the correction"}, "notes": ["Charges from +1 to −3 were calculated, in a supercell of 60 atoms whose images lie 9.6 Å apart. There, at one mean-value k-point, away from Γ, VASP relaxed 33 defect structures with PBEsol, and then, with r²SCAN+rVV10, the best at each charge that the defect held. A relaxation stops, often at its first step in the second functional, once it is predicted to gain under 4 meV more in the first or 8 meV in the second, and that gain is counted. One that runs out of steps may have up to 50 meV left. The size correction (after Kumagai and Oba) uses a static permittivity of 23 to 132 by axis.", "At a charge of −1 or above, the vacancy's holes can bond the anions around it in many ways. So further starting structures brought those anions together, or moved one towards the empty site. The most promising new structures, if any, were also relaxed in r²SCAN+rVV10, and count where it finds them clearly lower. A still lower one isn't ruled out.", "The remaining notes are on the crystal's structure and ground state.", "Without spin–orbit coupling, a narrow gap in r²SCAN+rVV10 of a compound of Sb, Te, Hg or Tl can be too wide as well as too narrow."], "caution": "Some of these results are doubtful; see the notes after them.", "values": {"host_band_gap_eV": 0.93, "stable_charges": [1, -3], "transition_levels": [{"charges": "+1/-3", "above_valence_band_eV": 0.53, "below_conduction_band_eV": 0.41}]}, "structure": {"cell": {"a": 9.62, "b": 3.872, "c": 13.866}, "sites": [["Sb", "4c", 0.0293, 0.25, 0.1361], ["As", "4c", 0.1468, 0.25, 0.555], ["Se", "4c", 0.1656, 0.25, 0.9725], ["Se", "4c", 0.2991, 0.25, 0.7099], ["Se", "4c", 0.5023, 0.25, 0.1199]], "relaxed_in": "r²SCAN+rVV10", "starting_structure": "a calculated one from the Alexandria database"}, "ground_state": {"method": "r²SCAN+rVV10", "program": "our DFT code", "energy_above_hull_meV_per_atom": 14, "magnetic_order": "none"}, "notes_on_the_results": {"notes": ["VASP then ran HSE06 on five of the defect's structures and on the perfect cell, with the atoms held. Those are the states that were stable in r²SCAN or might become so, and the hybrid hasn't tested any other charge. The valence-band top is the perfect cell's highest level, moved by r²SCAN's step from its k-point to the true top, and the gap of 0.9 eV is HSE06's by our DFT code. These values leave out spin–orbit coupling, which narrows the ground state's gap by 0.03 eV.", "As the Fermi level rises through the gap, the defect's charge goes from +1 to −3. (+1/−3) lies 0.53 eV above the valence-band top and 0.41 eV below the conduction-band bottom. It takes more than one electron at once (negative U), and there the charge 0 lies 0.41 eV higher by a hydrogen-like estimate, −1 lies 0.16 eV higher and −2 lies 0.35 eV higher.", "Counting from the valence-band top, the study from r²SCAN+rVV10's energies, in the same gap, has (+1/−3) at 0.40 eV.", "At a charge of −3, its 6 nearest Se (at first 2.57 to 2.88 Å away) move by under 0.05 Å on average. At a charge of +1, one Se atom nearby moves 2.4 Å, into the empty site, and then has 3 Se at 2.44 to 2.75 Å.", "At a charge of +1 it has in effect become Se on As's site beside a vacancy of Se. No barrier to that change was calculated, so a plain vacancy may persist, with other levels. Only the nearest neighbours are listed, so longer bonds may be left out."], "on_the_method": {"known_error": "This sort of defect wasn't checked systematically, but donors' levels deeper than 0.1 eV were 0.3 eV from measured ones on average, and anion vacancies' 0.5 eV."}}, "run_times": {"this_property": ["Our DFT code, r²SCAN single point, 2 runs (20 atoms): 14 s (20 k-points) and 42 s (72 k-points) on 4 vCPUs.", "Our DFT code, r²SCAN single point with band energies (20 atoms, 48 k-points, bands at 75 k-points): 3 s on one H100 GPU.", "Our DFT code, r²SCAN single point with band energies, 4 runs (20 atoms, 48 k-points): from 17 s (bands at 17 k-points) to 67 s (bands at 24 k-points) on 4 vCPUs, summing to 2.1 min.", "Our DFT code, HSE06 single point with band energies (20 atoms, 32 k-points, bands at 9 k-points): 10 min on 32 vCPUs (Intel Xeon).", "Our DFT code, r²SCAN single point with band energies (20 atoms, 48 k-points, bands at 4 k-points): 35 s on 4 vCPUs (Intel Xeon 6975P-C).", "Our DFT code, r²SCAN DFPT Γ-point phonons, permittivity and Born charges with their ground state (20 atoms, 72 k-points, further k-points of its own for the field's response): 14 s on one H100 GPU.", "pydefect, finite-size charge corrections, 42 runs: 2 to 4 s each on 4 vCPUs (AMD EPYC), summing to 2.1 min.", "Its runs, timed or not, include those on the perfect crystal, and the semilocal search for the defect's structures."]}}